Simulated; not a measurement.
{"formula": "NbO2", "space_group": "I4_1/a", "property": "relaxed structure and ground state", "method": {"name": "vdW-DF3-opt2", "program": "VASP 6.6.1", "in_general": "The crystal is relaxed with density functional theory in VASP, a plane-wave PAW code, using vdW-DF3-opt2, a nonlocal van der Waals functional, with spin. DFT starts from a learned potential's guess (PET-MAD or PET-OMat) where that lies near the starting structure, and from the starting structure too where the guess goes far. A few collinear magnetic orders are tried wherever a moment survives, and the relaxation keeps the starting symmetry unless such an order lowers it. All this is at 0 K, for perfectly ordered crystals, without zero-point energy, spin–orbit coupling or a Hubbard U. VASP gives the energies, forces and stresses, and our own optimiser moves the atoms and the cell, with the stress corrected for the finite cutoff."}, "values": {"volume_Å3_per_atom": 11.77, "density_g_per_cm3": 5.88, "formation_energy_eV_per_atom": -2.748, "band_gap_eV": 0.43, "least_direct_gap_eV": 0.56, "magnetic_order": "none"}, "structure": {"origin_choice": 2, "cell": {"a": 13.695, "c": 6.023}, "sites": [["Nb", "16f", 0.1133, 0.1234, 0.4743], ["Nb", "16f", 0.125, 0.3834, 0.2214], ["O", "16f", 0.0131, 0.3735, -0.0149], ["O", "16f", 0.0273, 0.3763, 0.5058], ["O", "16f", 0.1248, 0.0238, 0.7484], ["O", "16f", 0.1255, 0.0127, 0.2569]], "relaxed_in": "vdW-DF3-opt2", "starting_structure": "a measured one from the Crystallography Open Database", "before_relaxation": {"space_group": "I4_1/a", "origin_choice": 2, "cell": {"a": 13.7, "c": 5.987}, "sites": [["Nb", "16f", 0.118, 0.125, 0.483], ["Nb", "16f", 0.125, 0.383, 0.234], ["O", "16f", 0.014, 0.37, 0.001], ["O", "16f", 0.029, 0.375, 0.501], ["O", "16f", 0.124, 0.03, 0.743], ["O", "16f", 0.132, 0.016, 0.253]]}}, "measured": ["Measured at an unlisted temperature: a = 13.700 Å and c = 5.987 Å (Arkiv foer Kemi 19, 435, 1962; COD 1538349). The relaxed volume is 0.5% larger. In the measured cell, the relaxed fractional coordinates put every atom within 0.11 Å of its measured place."], "notes_on_the_results": {"notes": ["Relaxed NbO₂: space group I4_1/a, 48 atoms in the primitive cell, 11.77 Å³ per atom, 5.88 g/cm³", "Neighbours: Nb1 has 6 O at 1.94 to 2.15 Å and 1 Nb at 2.70 Å [NbO₆ octahedron, uneven bonds, angles 79 to 100°]. Nb2 has 6 O at 1.93 to 2.19 Å and 1 Nb at 2.70 Å [NbO₆ octahedron, uneven bonds, angles 77 to 97°]. O1 has 3 Nb (1 at 2.01, 1 at 2.02 and 1 at 2.10 Å). O2 has 3 Nb (1 at 1.94, 1 at 2.13 and 1 at 2.18 Å). O3 has 3 Nb (1 at 1.93, 1 at 2.15 and 1 at 2.19 Å). O4 has 3 Nb (1 at 2.01, 1 at 2.05 and 1 at 2.07 Å).", "Formation energy: −2.748 eV per atom, from bcc Nb (space group Im-3m) and O₂ molecules.", "Magnetism: no moments. No lower state came from starting with parallel or opposed spins.", "Band gap (vdW-DF3-opt2): 0.43 eV, indirect, from a point near k = (0, 0, 0.5) to Γ. The least direct gap is 0.56 eV, at Γ. Here k is in the reciprocal axes of the conventional cell."]}, "run_times": {"this_calculation": ["The learned potential PET-MAD, first guess at the structure, which DFT may not use (48 atoms): 16 s on 4 vCPUs (Intel Xeon).", "VASP, vdW-DF3-opt2 single point, 5 runs (48 atoms): from 5.4 min (96 k-points) to 8.7 min (24 k-points, light settings) on 32 vCPUs, summing to 37 min.", "The learned potential PET-OMat, finite-difference Hessian to precondition DFT's relaxation (48 atoms): 11 s on 4 vCPUs (Intel Xeon).", "VASP, vdW-DF3-opt2 relaxation (48 atoms, 24 k-points, 5 steps): 28 min on 32 vCPUs (AMD EPYC).", "VASP, vdW-DF3-opt2 single point with band energies (48 atoms, 45 k-points, bands at 52 k-points): 38 min on 32 vCPUs (AMD EPYC).", "Together these used 55 vCPU-hours."]}}